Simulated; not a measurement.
{"conductor": "WSi2 (C11b)", "space_group": "I4/mmm (139)", "shape": "a free-standing (110) film", "atoms_in_the_bare_cut's_repeat": "W5Si10", "cover_on_the_upper_face": "O", "nominal_thickness_nm_at_r²SCAN's_lattice": 1.14, "series": ["The (110) films of WSi2 (C11b), with O on the upper face", "Covers on the 1.14 nm (110) film of WSi2 (C11b)"], "about": "The ballistic conductance counts the channels that are open along the current, with the atoms at rest. It's the most that this perfect periodic structure could pass, with ideal contacts, and isn't a resistivity: a real line conducts far less once it's longer than a mean free path, and roughness can scatter its surface's states most.", "method": "Plane-wave PAW DFT in VASP, in r²SCAN, PBEsol, RPBE and PBEsol+SOC, at 450 eV, with the datasets O, Si and W_sv, about 13 Å of vacuum and no dipole correction. The structure is r²SCAN's, and in PBEsol and RPBE it's scaled evenly to that method's own bulk volume, without being relaxed again. PBEsol+SOC adds spin–orbit coupling to PBEsol's converged potential, without further self-consistency. The self-consistent run, which gives the work function, has a Gaussian smearing of 0.06 eV, and k-points that span 60 Å or more. In its fixed potential we took the bands and their slopes at 208 k-points in r²SCAN. Our own script then continued each level linearly across its cell of that mesh, found the chemical potential at 300 K, and averaged the number of open channels over the electrons' energies. The bulk's values are calculated likewise, along the same direction. The nominal thickness is that of a layer that holds the conductor's atoms at the bulk's mean volume for an atom. The adsorption energy is over the bare film and half of a molecule of O2, at 0 K and with no zero-point energy, so a negative one binds. 1 fΩ m² is 10⁻¹⁵ Ω m², and one quantum is 77.5 µS.", "structure_found_by": "It's a flat cut through the crystal. It keeps r²SCAN's bulk lattice along its plane, in the shortest repeat. PBEsol relaxed all its atoms, both as cut and from a shaken start with no symmetry. The shaken one ended no lower, to within 6 meV, so r²SCAN then relaxed the other. Longer repeats and other packings weren't searched, so it needn't be the lowest form, and a real film might reconstruct or break up. One O atom in each repeat was then set on the upper face at 6 places in turn, and the whole film was shaken and relaxed in PBEsol. Those ended up to 0.55 eV apart, and r²SCAN relaxed the lowest, in any symmetry that it nearly had and that cost it no energy. It did the same for the next that was over 0.02 eV higher, and this is the lower of the two. Other coverages, other orders and starts beneath the face weren't tried. The cover has one atom in each repeat of the bare film, or 5.6 per nm². It's perfectly ordered, so it changes the bands but scatters nothing. Its atoms lie 4.5 Å apart, in rows that are 3.9 Å apart and run at 0° to [1-1-1] and 60° to [1-10]. r²SCAN's relaxation has 0.1 eV of smearing, and k-points that span 40 Å or more. With those it also tried a start with parallel moments and one with mixed signs. No moment of 0.1 μB stayed that lowers the cell by 3 meV, so the final runs start with no spin.", "tests": "Our sums gave free electrons' exact conductance within 1% in one, two and three dimensions, but they can miscount at a node or a small gap, usually upwards, unless the mesh there is very fine. Several metals' bulk conductances are within about 1% of those that a second code, our DFT code, gave by another method, and CoSi's and CuAl2's within 3%. A finer mesh moved most tested bulks' by at most about 1%. In seven films, of Cu, Ru, Mo, NiAl, MoP, CoSi and NbAs, a cutoff of 600 eV, 5 Å more vacuum, denser k-points or a finer mesh for the bands moved r²SCAN's conductance by at most 1.1%, its excess energy by 0.4% and its work function by 0.03 eV (0.7%). ", "lab_check": "The conductance hasn't been checked against measurements. The work functions missed our check, on 24 clean faces of ten elements, in films of 1.5 nm or more, against Derry, Kern and Worth's recommended values (as arXiv:1902.07811 quotes them). On average r²SCAN's were 0.28 eV (5.9%) off, PBEsol's 0.20 eV (4.2%) and RPBE's 0.41 eV (8.7%), mostly too low, where our mark was 5%. Their changes between faces were 38 to 43% off, against a mark of 35%, though about 89% had the right sign.", "results": {"r²SCAN": {"ballistic_conductance_along": {"[1-1-1]": {"in_quanta_of_2e2_over_h_per_nm_of_width": 5.19, "per_area_of_the_cross_section_per_fOhm_m2": 0.354, "the_bulk's_per_fOhm_m2": 0.152, "over_the_bulk's": 2.32, "over_the_bare_film's": 0.879, "quanta_with_the_chemical_potential_shifted_by_eV": {"-0.2": 6.25, "-0.1": 5.48, "+0.1": 4.5, "+0.2": 3.72}, "conductivity_over_the_bulk's_if_all_states_had_one_lifetime": 0.913}, "[1-10]": {"in_quanta_of_2e2_over_h_per_nm_of_width": 4.83, "per_area_of_the_cross_section_per_fOhm_m2": 0.329, "the_bulk's_per_fOhm_m2": 0.131, "over_the_bulk's": 2.51, "over_the_bare_film's": 0.786, "quanta_with_the_chemical_potential_shifted_by_eV": {"-0.2": 5.67, "-0.1": 5.07, "+0.1": 4.81, "+0.2": 4.39}, "conductivity_over_the_bulk's_if_all_states_had_one_lifetime": 0.923}}, "density_of_states_at_the_chemical_potential_per_eV_and_atom_of_the_conductor": 0.47, "the_bulk's_density_of_states": 0.0638, "mean_of_the_two_faces'_work_functions_eV": 4.5, "adsorption_energy_eV_per_atom": -3.19}, "PBEsol": {"lengths_scaled_by": 0.9988, "ballistic_conductance_along": {"[1-1-1]": {"in_quanta_of_2e2_over_h_per_nm_of_width": 5.91, "per_area_of_the_cross_section_per_fOhm_m2": 0.403, "the_bulk's_per_fOhm_m2": 0.168, "over_the_bulk's": 2.4, "over_the_bare_film's": 0.897, "quanta_with_the_chemical_potential_shifted_by_eV": {"-0.2": 6.65, "-0.1": 6.23, "+0.1": 5.24, "+0.2": 4.66}, "conductivity_over_the_bulk's_if_all_states_had_one_lifetime": 0.997}, "[1-10]": {"in_quanta_of_2e2_over_h_per_nm_of_width": 5.83, "per_area_of_the_cross_section_per_fOhm_m2": 0.398, "the_bulk's_per_fOhm_m2": 0.138, "over_the_bulk's": 2.89, "over_the_bare_film's": 0.84, "quanta_with_the_chemical_potential_shifted_by_eV": {"-0.2": 5.96, "-0.1": 6.02, "+0.1": 5.45, "+0.2": 5.01}, "conductivity_over_the_bulk's_if_all_states_had_one_lifetime": 1.19}}, "density_of_states_at_the_chemical_potential_per_eV_and_atom_of_the_conductor": 0.528, "the_bulk's_density_of_states": 0.073, "mean_of_the_two_faces'_work_functions_eV": 4.62, "adsorption_energy_eV_per_atom": -3.28}, "RPBE": {"lengths_scaled_by": 1.0097, "ballistic_conductance_along": {"[1-1-1]": {"in_quanta_of_2e2_over_h_per_nm_of_width": 5.65, "per_area_of_the_cross_section_per_fOhm_m2": 0.382, "the_bulk's_per_fOhm_m2": 0.159, "over_the_bulk's": 2.4, "over_the_bare_film's": 0.899, "quanta_with_the_chemical_potential_shifted_by_eV": {"-0.2": 6.44, "-0.1": 6.06, "+0.1": 4.88, "+0.2": 4.68}, "conductivity_over_the_bulk's_if_all_states_had_one_lifetime": 0.97}, "[1-10]": {"in_quanta_of_2e2_over_h_per_nm_of_width": 5.49, "per_area_of_the_cross_section_per_fOhm_m2": 0.371, "the_bulk's_per_fOhm_m2": 0.133, "over_the_bulk's": 2.79, "over_the_bare_film's": 0.849, "quanta_with_the_chemical_potential_shifted_by_eV": {"-0.2": 5.81, "-0.1": 5.89, "+0.1": 5.15, "+0.2": 4.96}, "conductivity_over_the_bulk's_if_all_states_had_one_lifetime": 1.1}}, "density_of_states_at_the_chemical_potential_per_eV_and_atom_of_the_conductor": 0.533, "the_bulk's_density_of_states": 0.0739, "mean_of_the_two_faces'_work_functions_eV": 4.43, "adsorption_energy_eV_per_atom": -2.82}, "PBEsol+SOC": {"lengths_scaled_by": 0.9988, "ballistic_conductance_along": {"[1-1-1]": {"in_quanta_of_2e2_over_h_per_nm_of_width": 5.13, "per_area_of_the_cross_section_per_fOhm_m2": 0.35, "the_bulk's_per_fOhm_m2": 0.164, "over_the_bulk's": 2.14, "over_the_bare_film's": 0.871, "quanta_with_the_chemical_potential_shifted_by_eV": {"-0.2": 6.14, "-0.1": 5.83, "+0.1": 4.62, "+0.2": 4.17}, "conductivity_over_the_bulk's_if_all_states_had_one_lifetime": 0.846}, "[1-10]": {"in_quanta_of_2e2_over_h_per_nm_of_width": 5.03, "per_area_of_the_cross_section_per_fOhm_m2": 0.344, "the_bulk's_per_fOhm_m2": 0.132, "over_the_bulk's": 2.6, "over_the_bare_film's": 0.804, "quanta_with_the_chemical_potential_shifted_by_eV": {"-0.2": 5.64, "-0.1": 5.46, "+0.1": 4.98, "+0.2": 4.67}, "conductivity_over_the_bulk's_if_all_states_had_one_lifetime": 0.982}}, "density_of_states_at_the_chemical_potential_per_eV_and_atom_of_the_conductor": 0.488, "the_bulk's_density_of_states": 0.073}}, "agreement_on_the_conductance_per_area": {"[1-1-1]": {"range_across_methods_as_percent_of_their_mean": 14, "it_is": "above the bulk's in every method"}, "[1-10]": {"range_across_methods_as_percent_of_their_mean": 19, "it_is": "above the bulk's in every method"}}, "inside_the_film": {"about": "In r²SCAN. The shares of the conductance along [1-1-1] weigh each state by its projections on the atoms' spheres, which favour d orbitals.", "layers": 5, "spacings_of_the_top_layers_in_the_bulk_and_here_A": [[2.273, 2.268], [2.273, 2.271], [2.273, 2.276]], "the_cover": {"atoms_per_nm2": 5.6, "height_over_the_conductor's_highest_atom_A": 1.12, "bonds_within_1.25_times_its_shortest_A": {"Si": [1.84, 1.84], "W": [2.12]}, "percent_of_the_conductance": 1.6}, "percent_of_the_conductance_by_layer_from_the_top": [["WSi2", 21.5], ["WSi2", 14.6], ["WSi2", 12.1], ["WSi2", 11.6], ["WSi2", 38.5]]}, "structure_in_r²SCAN": {"repeat_A": [[4.5148, 0.0, 0.0], [2.227, 3.9273, 0.0]], "currents'_directions": {"[1-1-1]": [1.0, 0.0, 0.0], "[1-10]": [0.503, -0.864, 0.0]}, "atoms_A": [["Si", 4.444, 2.631, 7.47], ["Si", 2.266, 1.361, 7.47], ["W", -0.016, 0.033, 7.611], ["Si", 1.099, 0.681, 9.749], ["Si", 5.612, 3.31, 9.749], ["W", 3.355, 1.996, 9.804], ["Si", 4.479, 2.649, 12.042], ["Si", 2.232, 1.34, 12.042], ["W", -0.014, 0.03, 12.049], ["Si", 1.101, 0.697, 14.317], ["Si", 5.597, 3.316, 14.317], ["W", 3.348, 2.009, 14.312], ["Si", 4.581, 2.458, 16.645], ["Si", 2.348, 1.157, 16.645], ["W", 0.056, -0.091, 16.458], ["O", 3.121, 2.398, 17.765]]}, "run_times": ["r²SCAN relaxation of a bulk crystal, in VASP, 2 runs (3 atoms): 59 to 133 s each on 16 vCPUs (AMD EPYC, Intel Xeon).", "r²SCAN bands of a bulk crystal, in VASP (3 atoms): 1,541 s on 32 vCPUs (Intel Xeon).", "PBEsol relaxation of a bulk crystal, in VASP, 2 runs (3 atoms): 16 to 63 s each on 16 vCPUs (AMD EPYC, Intel Xeon).", "PBEsol bands of a bulk crystal, in VASP (3 atoms): 377 s on 32 vCPUs (Intel Xeon).", "RPBE relaxation of a bulk crystal, in VASP, 2 runs (3 atoms): 25 to 100 s each on 16 vCPUs (AMD EPYC, Intel Xeon).", "RPBE bands of a bulk crystal, in VASP (3 atoms): 729 s on 32 vCPUs (AMD EPYC).", "PBEsol bands with spin–orbit coupling of a bulk crystal, in VASP (3 atoms): 2,118 s on 32 vCPUs (Intel Xeon).", "PBEsol relaxation of a film, in VASP, 10 runs (15 to 16 atoms): 154 to 2,350 s each on 16 vCPUs (AMD EPYC, Intel Xeon).", "r²SCAN relaxation of a film, in VASP, 3 runs (15 to 16 atoms): 542 to 2,340 s each on 16 vCPUs (AMD EPYC).", "r²SCAN single point of a film, in VASP, 7 runs (15 to 16 atoms): 421 to 2,695 s each on 16 vCPUs (AMD EPYC, Intel Xeon).", "r²SCAN bands of a film, in VASP, 2 runs (15 to 16 atoms): 1,863 to 4,609 s each on 16 vCPUs (AMD EPYC).", "r²SCAN single point of a bulk crystal, in VASP (3 atoms): 194 s on 16 vCPUs (AMD EPYC).", "PBEsol bands of a film, in VASP, 2 runs (15 to 16 atoms): 1,111 to 1,379 s each on 16 vCPUs (AMD EPYC, Intel Xeon).", "PBEsol single point of a bulk crystal, in VASP (3 atoms): 129 s on 16 vCPUs (Intel Xeon).", "RPBE bands of a film, in VASP, 2 runs (15 to 16 atoms): 1,090 to 1,136 s each on 16 vCPUs (AMD EPYC).", "RPBE single point of a bulk crystal, in VASP (3 atoms): 82 s on 16 vCPUs (Intel Xeon).", "PBEsol bands with spin–orbit coupling of a film, in VASP, 2 runs (15 to 16 atoms): 3,858 to 3,955 s each on 16 vCPUs (AMD EPYC, Intel Xeon).", "PBEsol relaxation of a film, in VASP, which ended unfinished (16 atoms): 2,357 s on 16 vCPUs (Intel Xeon).", "r²SCAN relaxation of a molecule, in VASP, 2 runs (2 atoms): 24 to 63 s each on 16 vCPUs (AMD EPYC).", "r²SCAN single point of a molecule, in VASP (2 atoms): 34 s on 16 vCPUs (AMD EPYC).", "PBEsol single point of a film, in VASP (15 atoms): 166 s on 16 vCPUs (AMD EPYC).", "PBEsol relaxation of a molecule, in VASP, 2 runs (2 atoms): 14 to 30 s each on 16 vCPUs (AMD EPYC).", "PBEsol single point of a molecule, in VASP (2 atoms): 14 s on 16 vCPUs (AMD EPYC).", "RPBE single point of a film, in VASP (15 atoms): 260 s on 16 vCPUs (AMD EPYC).", "RPBE relaxation of a molecule, in VASP, 2 runs (2 atoms): 17 to 28 s each on 16 vCPUs (AMD EPYC).", "RPBE single point of a molecule, in VASP (2 atoms): 13 s on 16 vCPUs (AMD EPYC)."]}